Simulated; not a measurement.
{"material": "amorphous SiO₂/largely crystalline HfO₂ with an oxide layer of 50% Ce and 50% Y", "family": "dipole layers between amorphous silica and largely crystalline hafnia", "design": {"dopant": "Y", "codopant": "Ce", "share": 50}, "added_cations_1e14_per_cm2": {"Ce": 3.63, "Y": 3.63}, "method": "Learned potentials made this structure. NEP89 quenched the two films, and PET-MAD relaxed them, and then, with every mass set to 25 u, melted the middle of the stack at 5000 K, held it at 3200 K for 4.5 ps, cooled it to 1400 K in 9 ps and then to 100 K, and relaxed it. r²SCAN at 500 eV (PAW, Γ point, dipole correction) then relaxed it for up to 12 steps, towards 0.12 eV/Å. Atoms tagged 0 stayed where the potentials put them, and those tagged 2 moved as one body. The undoped stacks' and crystalline oxides' values were calculated beforehand in the DFT code, with the same PAW files. A threshold shift is the vacuum step of a blank, which is the same stack with a layer of HfO₂, less this stack's.", "check_against_measurements": "This method missed its check: for six elements, differences between mean shifts were 0.32 V off, where 0.25 was allowed and predicting no change gives 0.44. That supports a large change's direction, and not its size. The other quantities are unchecked. No measured shift was compared for Ce. Measured with Y alone, in other stacks: −0.14 V for 0.1 nm of its oxide, and −0.22 V for 0.7 nm (Zheng et al., IEEE Transactions on Electron Devices, 2022).", "limits": "There is no silicon channel, gate metal or fixed charge, and the layer was put at the interface by hand. The potentials have no explicit long-range electrostatics. PET-MAD's energies favour large dipoles more than r²SCAN's do, so it probably exaggerates differences between layers. The slab's free faces can set its gap. The melt's height is fixed by an assumed volume for each oxide, which the added thickness mostly repeats.", "note": "This is one small glass. Its step scatters from glass to glass by 0.6 to 1.2 V, depending on the layer, so only the mean of many is a prediction. A state's shares are as the DFT code divides it among the atoms, and another division would give other shares.", "zero_of_the_shifts": "The blank only adds HfO₂ to HfO₂, which should shift nothing, yet its vacuum step lies 0.26 ± 0.05 V from that of the stack with no layer, for an unknown cause. So the zero of these shifts is unsure by about that much, and those from the blank were mostly more negative than the measured ones.", "threshold_shift_of_all_cells_V": {"mean": -0.413, "standard_error": 0.062, "cells": 125, "mean_from_the_stack_with_no_layer": -0.145}, "r2SCAN": {"vacuum_step_hafnia_less_silica_eV": -1.278, "slab_gap_eV": 1.752, "highest_filled_state_shares": {"O": 0.93, "Si": 0.02, "Hf": 0.0, "Y": 0.01, "Ce": 0.03}, "lowest_empty_state_shares": {"O": 0.05, "Si": 0.0, "Hf": 0.0, "Y": 0.0, "Ce": 0.95}, "threshold_shift_V": -0.424, "largest_force_left_eV_per_angstrom": 0.112, "dopants": {"Ce": {"effective_coordination_number": 5.23, "oxygen_bond_angstrom": 2.249, "share_of_its_oxygens_on_Si": 0.29, "share_of_its_oxygens_on_Hf": 0.62}, "Y": {"effective_coordination_number": 4.87, "oxygen_bond_angstrom": 2.232, "share_of_its_oxygens_on_Si": 0.31, "share_of_its_oxygens_on_Hf": 0.5}}, "Si_O_Si_bridges": 42, "oxygens_on_one_Si": 12, "O_O_bonds": 0}, "structure_from_the_learned_potentials": {"cell_angstrom": [10.5, 10.5, 29.0], "elements": "O O O O O Si Si Si Si O Si Si O O O O O O O O Si Si O O Si Si O O O O Si O O Si Si O O Si O O Si Si Si Si O Si O O O O O O Si Si O O O Si O O O O O Si O O O O O Si O O Hf O Hf Hf Hf Hf O O O O O O O O O O O Hf O O O O O O O O O O O O O O Hf Hf Hf O O O O O Hf Hf Hf O O O O O Hf Hf Hf Hf Hf Hf O Hf O Hf Hf O O O O O Hf Hf O O Hf O O O Y O Ce Y O Y O Ce O O Y O O O Ce O Ce O O O O O", "tags": "0110100111100100111001010110001111000011111110111000011100000000001110012211112111212112212221211212122112122121212112121221222211221111212221121111111111111111111111", "positions_angstrom": [[1.5, 6.109, 8.417], [0.18, 1.743, 11.409], [1.759, 10.238, 11.517], [9.453, 1.032, 5.09], [9.351, 9.884, 11.969], [4.208, 8.184, 6.095], [9.647, 2.476, 5.885], [5.759, 10.289, 19.053], [2.177, 8.904, 10.685], [3.684, 9.334, 10.211], [7.512, 4.341, 9.438], [3.072, 6.487, 8.284], [7.533, 4.379, 7.786], [7.634, 7.53, 11.661], [8.498, 3.562, 5.472], [2.8, 2.696, 7.409], [2.187, 1.524, 9.665], [9.696, 5.687, 12.294], [3.292, 5.065, 12.132], [9.347, 2.106, 7.448], [7.524, 4.675, 6.2], [10.056, 5.448, 10.752], [7.769, 8.031, 7.529], [4.17, 4.826, 18.121], [6.704, 9.218, 7.559], [0.396, 7.269, 8.715], [5.102, 7.127, 12.048], [3.265, 4.152, 5.325], [8.193, 6.123, 5.815], [9.105, 8.671, 5.289], [1.744, 1.353, 11.219], [5.768, 2.588, 12.356], [9.227, 0.527, 9.572], [6.552, 1.974, 11.138], [9.963, 10.041, 5.601], [0.976, 9.902, 5.082], [5.645, 8.907, 6.374], [2.952, 1.328, 8.274], [5.827, 0.478, 10.775], [2.732, 2.294, 12.096], [6.472, 6.404, 11.551], [2.514, 6.038, 11.096], [9.413, 0.756, 11.174], [2.835, 3.696, 12.99], [9.864, 6.788, 9.845], [2.338, 2.895, 5.852], [8.004, 1.457, 11.677], [3.504, 6.384, 9.84], [6.636, 5.528, 10.163], [3.351, 7.867, 7.448], [0.69, 3.065, 5.72], [9.98, 10.101, 7.224], [4.397, 5.188, 5.963], [4.926, 10.178, 9.645], [5.93, 9.11, 8.98], [6.751, 5.475, 12.918], [5.934, 4.643, 5.76], [2.359, 10.478, 5.697], [3.961, 5.355, 7.531], [3.424, 9.337, 5.275], [2.252, 0.192, 7.329], [2.692, 1.472, 5.102], [4.458, 0.77, 8.537], [8.807, 7.499, 6.422], [10.143, 7.243, 7.285], [4.354, 6.725, 5.348], [1.23, 8.548, 9.37], [9.04, 4.361, 10.047], [6.795, 2.915, 9.841], [9.003, 0.622, 8.005], [7.481, 0.161, 7.575], [2.148, 7.565, 11.64], [3.982, 4.984, 23.489], [5.132, 3.233, 23.914], [8.154, 8.403, 19.722], [7.751, 4.521, 16.388], [2.447, 1.541, 16.464], [0.18, 6.787, 18.366], [10.382, 3.242, 23.918], [4.062, 6.707, 19.94], [6.807, 6.775, 20.051], [9.349, 3.298, 20.064], [2.69, 3.24, 23.865], [1.428, 3.921, 13.659], [5.452, 4.984, 22.1], [1.377, 5.032, 18.333], [3.765, 1.929, 17.974], [5.451, 8.486, 22.098], [10.378, 10.242, 23.913], [5.312, 3.164, 18.652], [7.936, 10.24, 23.863], [7.978, 8.49, 21.906], [5.453, 1.487, 22.095], [8.594, 10.223, 16.238], [2.687, 10.237, 23.86], [9.134, 10.26, 19.605], [1.286, 1.37, 18.357], [2.731, 1.492, 21.905], [1.79, 10.225, 20.346], [2.729, 8.491, 21.901], [9.172, 1.934, 17.976], [5.129, 10.236, 23.91], [5.126, 6.734, 23.913], [3.999, 1.289, 15.284], [2.864, 5.011, 19.767], [1.317, 10.242, 22.387], [2.754, 1.452, 19.784], [7.98, 4.988, 21.908], [10.378, 6.739, 23.914], [9.336, 6.665, 20.008], [7.935, 6.743, 23.864], [6.329, 9.039, 18.149], [6.57, 3.236, 22.388], [8.195, 1.582, 19.715], [1.32, 3.243, 22.39], [2.831, 6.291, 14.938], [6.759, 4.706, 18.242], [7.982, 1.492, 21.907], [4.21, 10.243, 19.51], [7.939, 3.24, 23.865], [0.25, 3.223, 18.46], [3.98, 8.485, 23.486], [9.23, 8.489, 23.491], [8.178, 4.977, 19.778], [6.566, 6.736, 22.389], [9.233, 4.989, 23.492], [2.686, 6.741, 23.856], [3.985, 1.486, 23.489], [1.553, 6.765, 20.194], [5.49, 2.188, 14.347], [6.568, 10.238, 22.388], [0.201, 8.491, 22.101], [1.546, 3.202, 20.172], [6.786, 3.198, 20.219], [6.648, 6.028, 15.816], [4.074, 3.225, 20.158], [9.234, 1.491, 23.492], [2.734, 8.465, 19.713], [0.203, 1.495, 22.102], [2.731, 4.986, 21.903], [1.315, 6.74, 22.385], [0.617, 6.953, 16.362], [1.138, 3.069, 16.487], [0.201, 4.99, 22.099], [7.286, 9.597, 12.407], [9.223, 4.944, 15.116], [8.515, 6.56, 13.76], [6.564, 9.493, 15.717], [9.315, 4.886, 17.936], [2.471, 8.208, 16.09], [6.352, 0.36, 14.064], [5.329, 6.716, 18.156], [1.17, 5.157, 10.768], [9.068, 8.105, 17.984], [1.006, 4.972, 15.429], [1.596, 10.289, 16.098], [6.75, 10.128, 20.334], [6.596, 3.021, 15.801], [4.746, 6.282, 14.121], [3.69, 8.065, 17.878], [10.085, 10.201, 17.462], [7.609, 8.386, 14.222], [6.333, 1.242, 18.513], [1.227, 8.546, 18.341], [4.736, 8.124, 15.307], [4.077, 3.73, 14.062]]}, "structure_after_r2SCAN": {"cell_angstrom": [10.5, 10.5, 29.0], "elements": "O O O O O Si Si Si Si O Si Si O O O O O O O O Si Si O O Si Si O O O O Si O O Si Si O O Si O O Si Si Si Si O Si O O O O O O Si Si O O O Si O O O O O Si O O O O O Si O O Hf O Hf Hf Hf Hf O O O O O O O O O O O Hf O O O O O O O O O O O O O O Hf Hf Hf O O O O O Hf Hf Hf O O O O O Hf Hf Hf Hf Hf Hf O Hf O Hf Hf O O O O O Hf Hf O O Hf O O O Y O Ce Y O Y O Ce O O Y O O O Ce O Ce O O O O O", "tags": "0110100111100100111001010110001111000011111110111000011100000000001110012211112111212112212221211212122112122121212112121221222211221111212221121111111111111111111111", "positions_angstrom": [[1.5, 6.109, 8.417], [0.132, 1.646, 11.426], [1.729, 10.166, 11.522], [9.453, 1.032, 5.09], [9.199, 9.83, 11.976], [4.208, 8.184, 6.095], [9.647, 2.476, 5.885], [5.347, 9.738, 18.857], [2.162, 8.862, 10.662], [3.676, 9.302, 10.21], [7.45, 4.301, 9.428], [3.072, 6.487, 8.284], [7.533, 4.379, 7.786], [7.558, 7.383, 11.603], [8.498, 3.562, 5.472], [2.8, 2.696, 7.409], [2.129, 1.46, 9.64], [9.722, 5.737, 12.312], [3.168, 4.988, 12.114], [9.347, 2.106, 7.448], [7.524, 4.675, 6.2], [10.0, 5.46, 10.753], [7.769, 8.031, 7.529], [3.756, 4.27, 17.928], [6.704, 9.218, 7.559], [0.389, 7.264, 8.708], [5.005, 7.004, 12.02], [3.265, 4.152, 5.325], [8.193, 6.123, 5.815], [9.105, 8.671, 5.289], [1.684, 1.269, 11.188], [5.645, 2.49, 12.308], [9.186, 0.505, 9.579], [6.52, 1.927, 11.122], [9.963, 10.041, 5.601], [0.976, 9.902, 5.082], [5.645, 8.907, 6.374], [2.952, 1.328, 8.274], [5.838, 0.411, 10.753], [2.714, 2.2, 12.024], [6.374, 6.283, 11.527], [2.446, 5.98, 11.048], [9.324, 0.709, 11.194], [2.687, 3.59, 12.916], [9.847, 6.794, 9.834], [2.338, 2.895, 5.852], [7.974, 1.496, 11.694], [3.488, 6.325, 9.839], [6.505, 5.444, 10.119], [3.351, 7.867, 7.448], [0.69, 3.065, 5.72], [9.98, 10.101, 7.224], [4.397, 5.188, 5.963], [4.909, 10.149, 9.626], [5.908, 9.079, 8.963], [6.662, 5.323, 12.863], [5.934, 4.643, 5.76], [2.359, 10.478, 5.697], [3.961, 5.355, 7.531], [3.424, 9.337, 5.275], [2.252, 0.192, 7.329], [2.692, 1.472, 5.102], [4.458, 0.77, 8.537], [8.807, 7.499, 6.422], [10.143, 7.243, 7.285], [4.354, 6.725, 5.348], [1.223, 8.547, 9.343], [8.952, 4.383, 10.093], [6.76, 2.858, 9.814], [9.003, 0.622, 8.005], [7.481, 0.161, 7.575], [2.094, 7.504, 11.591], [3.562, 4.409, 23.284], [4.712, 2.658, 23.709], [7.744, 7.864, 19.535], [7.345, 4.129, 16.237], [2.022, 1.072, 16.223], [-0.25, 6.255, 18.167], [9.962, 2.668, 23.713], [3.637, 6.134, 19.766], [6.39, 6.234, 19.855], [8.938, 2.755, 19.872], [2.27, 2.666, 23.66], [1.228, 3.716, 13.486], [5.033, 4.41, 21.895], [0.972, 4.504, 18.058], [3.367, 1.364, 17.734], [5.032, 7.911, 21.893], [9.959, 9.667, 23.708], [4.907, 2.613, 18.433], [7.517, 9.666, 23.658], [7.559, 7.915, 21.701], [5.033, 0.913, 21.89], [8.226, 9.75, 16.058], [2.267, 9.663, 23.656], [8.726, 9.706, 19.436], [0.879, 0.858, 18.147], [2.311, 0.918, 21.701], [1.366, 9.665, 20.124], [2.31, 7.917, 21.696], [8.773, 1.367, 17.811], [4.709, 9.662, 23.706], [4.707, 6.16, 23.708], [3.496, 1.053, 14.94], [2.442, 4.446, 19.547], [0.898, 9.668, 22.183], [2.344, 0.892, 19.563], [7.56, 4.414, 21.703], [9.958, 6.164, 23.709], [8.926, 6.121, 19.816], [7.515, 6.168, 23.659], [5.927, 8.484, 17.967], [6.151, 2.662, 22.183], [7.783, 1.031, 19.528], [0.901, 2.668, 22.185], [2.576, 5.876, 14.94], [6.35, 4.182, 18.09], [7.562, 0.917, 21.702], [3.802, 9.708, 19.321], [7.519, 2.665, 23.66], [-0.168, 2.679, 18.258], [3.56, 7.911, 23.281], [8.81, 7.915, 23.286], [7.77, 4.427, 19.604], [6.147, 6.162, 22.184], [8.813, 4.414, 23.287], [2.266, 6.167, 23.652], [3.565, 0.912, 23.284], [1.12, 6.197, 19.977], [5.123, 1.893, 14.181], [6.148, 9.663, 22.183], [-0.218, 7.917, 21.896], [1.128, 2.67, 19.951], [6.366, 2.614, 20.007], [6.215, 5.687, 15.843], [3.658, 2.643, 19.933], [8.814, 0.917, 23.288], [2.319, 7.906, 19.526], [-0.217, 0.92, 21.897], [2.311, 4.412, 21.699], [0.896, 6.166, 22.18], [0.129, 6.511, 16.119], [0.665, 2.539, 16.253], [-0.219, 4.416, 21.894], [7.14, 9.406, 12.357], [8.829, 4.547, 14.973], [8.379, 6.353, 13.781], [6.145, 9.198, 15.602], [8.896, 4.369, 17.751], [2.07, 7.757, 15.967], [6.025, 0.092, 13.941], [4.937, 6.173, 18.0], [1.101, 5.108, 10.712], [8.661, 7.581, 17.799], [0.688, 4.534, 15.325], [1.191, 9.811, 15.914], [6.333, 9.584, 20.135], [6.162, 2.626, 15.726], [4.516, 6.086, 14.039], [3.32, 7.55, 17.732], [9.714, 9.687, 17.304], [7.16, 8.052, 14.139], [5.923, 0.668, 18.271], [0.845, 7.986, 18.118], [4.318, 7.9, 15.159], [3.903, 3.605, 14.004]]}, "run_times": ["melt and quench of 2 cells with the learned potential PET-MAD, 64 runs (166 atoms): 2,122 to 6,489 s each on 4 vCPUs (AMD EPYC, Intel Xeon).", "r²SCAN relaxation, 128 runs (166 atoms): 437 to 18,633 s each on 16 vCPUs (AMD EPYC, Intel Xeon).", "HSE06 single point, 4 runs (166 atoms): 492 to 839 s each on 16 vCPUs (AMD EPYC)."]}